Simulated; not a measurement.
{"formula": "Ru2VGe", "space_group": "Fm-3m", "property": "relaxed structure and ground state", "method": {"name": "vdW-DF-cx", "program": "VASP 6.6.1", "in_general": "The crystal is relaxed with density functional theory in VASP, a plane-wave PAW code, using vdW-DF-cx, a nonlocal van der Waals functional, with spin. DFT starts from a learned potential's guess (PET-MAD or PET-OMat) where that lies near the starting structure, and from the starting structure too where the guess goes far. A few collinear magnetic orders are tried wherever a moment survives, and the relaxation keeps the starting symmetry unless such an order lowers it. All this is at 0 K, for perfectly ordered crystals, without zero-point energy, spin–orbit coupling or a Hubbard U. VASP gives the energies, forces and stresses, and our own optimiser moves the atoms and the cell, with the stress corrected for the finite cutoff.", "caveats": ["This functional's exchange is a GGA's, which makes a magnetic insulator's gap far too narrow, or closes it. In our test rev-vdW-DF2 gave NiCl₂ 1.0 eV, where HSE06 gave 4.2."]}, "notes": ["This functional's exchange is a GGA's, which makes a magnetic insulator's gap far too narrow, or closes it. In our test rev-vdW-DF2 gave NiCl₂ 1.0 eV, where HSE06 gave 4.2."], "values": {"volume_Å3_per_atom": 13.25, "density_g_per_cm3": 10.21, "formation_energy_eV_per_atom": -0.363, "band_gap_eV": 0.0, "magnetic_order": "antiferromagnetic", "net_spin_moment_μB_per_formula_unit": 0.0, "largest_atomic_spin_moment_μB": 0.87}, "structure": {"cell": {"a": 5.963}, "sites": [["Ru", "8c", 0.25, 0.25, 0.25], ["V", "4a", 0, 0, 0], ["Ge", "4b", 0.5, 0.5, 0.5]], "relaxed_in": "vdW-DF-cx", "starting_structure": "a calculated one from the Materials Project", "before_relaxation": {"space_group": "Fm-3m", "cell": {"a": 5.99}, "sites": [["Ru", "8c", 0.25, 0.25, 0.25], ["V", "4a", 0, 0, 0], ["Ge", "4b", 0.5, 0.5, 0.5]]}}, "notes_on_the_results": {"notes": ["Relaxed Ru₂VGe: space group Fm-3m, 4 atoms in the primitive cell, 13.25 Å³ per atom, 10.21 g/cm³", "Neighbours: Ru has 4 V at 2.58 Å, 4 Ge at 2.58 Å and 6 Ru at 2.98 Å. V has 8 Ru at 2.58 Å and 6 Ge at 2.98 Å. Ge has 8 Ru at 2.58 Å and 6 V at 2.98 Å.", "Formation energy: −0.363 eV per atom, from hcp Ru (space group P6_3/mmc), bcc V (space group Im-3m) and Ge (space group Fd-3m).", "Magnetism: undecided, since the lowest states are too close to rank with confidence. One has a net moment of 1.0 μB per formula unit, and the results here are for another, which is antiferromagnetic, with no net moment. Spins are opposed in 2/3 of the V–V pairs at 4.22 Å and in none at 5.96 Å. The spins form alternating (100) layers, 3.0 Å apart. The moments within atomic spheres, whose radii are about 0.4 of each atom's shortest bond and so grow with it, are V ±0.87 μB.", "This is the lowest state found from five collinear starts. On the structure relaxed from parallel spins, rougher runs with fewer k-points give the states these energies in meV per V, by the share of V–V pairs that are opposed: this order (2/3 at 4.22 Å and none at 5.96 Å), −5.0; parallel, 0; 2/3 at 4.22 Å and 1/3 at 5.96 Å, +12.5; half at 4.22 Å and all at 5.96 Å, +17.2. With each relaxed and with the full k-points, this state lies 3.5 meV per V below parallel spins. The list leaves out the state without moments, which lies at +73.", "Band gap (vdW-DF-cx): none, so it is a metal. The density of states at the Fermi level, averaged over about 0.1 eV, is 0.61 per eV per atom."]}, "run_times": {"this_calculation": ["The learned potential PET-OMat, first guess at the structure, which DFT may not use (4 atoms): 8 s on 4 vCPUs (Intel Xeon).", "VASP, vdW-DF-cx single point, 8 runs: from 19 s (4 atoms, 432 k-points, light settings) to 5.2 min (8 atoms, 1,372 k-points, spin-polarised) on 16 vCPUs, summing to 11 min.", "VASP, vdW-DF-cx single point (16 atoms, 128 k-points, spin-polarised, light settings): 3.4 min on 32 vCPUs (Intel Xeon).", "The learned potential PET-OMat, finite-difference Hessian to precondition DFT's relaxation, 3 runs: from 6 s (8 atoms) to 8 s (4 atoms) on 4 vCPUs (AMD EPYC), summing to 22 s.", "VASP, vdW-DF-cx relaxation, 4 runs (spin-polarised): from 1.9 min (4 atoms, 7×7×7 k-mesh, 3 steps) to 16 min (8 atoms, 1,372 k-points, 4 steps) on 16 vCPUs (Intel Xeon), summing to 26 min.", "VASP, vdW-DF-cx single point with band energies (8 atoms, 1,372 k-points, bands at 123 k-points, spin-polarised): 11 min on 16 vCPUs (AMD EPYC).", "Together these used 15 vCPU-hours."]}}